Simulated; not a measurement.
{"title": "A matched pair for the selective deposition of Mo: Mo(NtBu)₂(NMe₂)₂, with SiMe₃(NMe₂) as the inhibitor, on W(110) and on Si₃N₄", "precursor": "Mo(NtBu)₂(NMe₂)₂ [bis(tert-butylimido)bis(dimethylamido)molybdenum]", "inhibitor": "SiMe₃(NMe₂) [(dimethylamino)trimethylsilane]", "co-reactant": "H₂ [hydrogen]", "series": ["Selective deposition: each precursor, after SiMe₃(NMe₂) [(dimethylamino)trimethylsilane], on two surfaces. The first is bare W(110), and the second is amorphous Si₃N₄ with 4.3 NH₂ and 4.3 NH per nm²", "Selective deposition: Mo(NtBu)₂(NMe₂)₂ [bis(tert-butylimido)bis(dimethylamido)molybdenum], after each inhibitor, on two surfaces. The first is bare W(110), and the second is amorphous Si₃N₄ with 4.3 NH₂ and 4.3 NH per nm²"], "method": "Plane-wave PAW DFT, on periodic slabs. Learned potentials quenched any glass and proposed the poses and paths, and r²SCAN+rVV10 refined the lowest, so it gives the structures, bond lengths and charges. The other functionals' energies are single points on those structures, with hybrids only where the slab has a gap. A lower pose or path may exist, and only a few sorts of first reaction were searched. On a layer those were up to three sorts at what is left of the surface, and one attack on the inhibitor.", "known_errors": "Such calculations failed our test of whether they predict a measured selectivity. A kinetic rule, which we fixed beforehand, turned their energies into a call of growth on one surface, on the other, or with no selectivity. It was right for 22 of 50 published cases (44%), where always saying “no selectivity” is right for 25. Of the 25 selective cases it got 6 and had 3 backwards, and it called 9 of the other 25 selective. Where all the functionals agreed it was right for 19 of 38. On 24 further cases it got 11, as does that same guess. This tests the slabs, the energies and that rule together, and says nothing of any one energy's accuracy. The simpler comparisons of rates that are given here weren't tested themselves, and neither they nor the methods' agreement should be read as a forecast of whether or where a film grows. Each surface is one small, ideal patch, which is taken to stay as it is. A rate is that of the most reactive site that was found, however scarce, so a face with few such sites can seem as reactive as one with many. Steps, grain boundaries, dirt, later reactions, the precursor's decomposition in the gas and the growth of nuclei are left out, so a ratio of first steps' rates isn't a film's selectivity. This method's transition states missed our check against measurements: r²SCAN+rVV10 put 18 of 19, mostly of small molecules on silicon and metals, lower against the gas than experiments do, and was off by 0.38 eV on average (76% of their mean size, or 3.7 decades in a rate at 250 °C), and rev-vdW-DF2 by 0.30 eV (59%). A second check judged r²SCAN+rVV10's mean errors by pass marks that we fixed beforehand. Its measurements are mostly of small molecules, and its desorptions mostly of weakly bound ones, near 200 K. The 55 free-energy barriers to desorption from metals were 22% off, mostly too high, which passes, but is no better than guessing one value for all (rev-vdW-DF2 was 30% off, mostly too low, and misses). Without Au and Ag r²SCAN+rVV10's error is 32%, which would miss. The 31 on bare oxides and graphite were 18% off, which passes (rev-vdW-DF2 was 29% off, and misses). The 20 prefactors of desorption were 1.5 decades off, mostly too high, which only just passes, but is no better than guessing one value for all. The 16 free-energy barriers to a first reaction on metals were 26% off, mostly too low, which misses (rev-vdW-DF2 was 26% off, mostly too low, and misses). The 14 free-energy barriers to a layer's decomposition on metals were 51% off, mostly too high, which misses, and is no better than guessing one value for all (rev-vdW-DF2 was 50% off, and misses). The worst was four times too high, in a perfect layer that left its fragments no free site, and 3 more layers gave no value. The 10 chances that a precursor reacts at a collision were 4.2 decades off, too high in 8, which misses, and is no better than guessing one value for all (rev-vdW-DF2 was 4.0 decades off, too high in 8, and misses). About half of those references are our estimates from the dose that saturates a face, whereas the calculation is for its best site. The 12 chances that H₂ or CH₄ reacts at a collision with a metal were 1.6 decades off, too high in 12, which passes (rev-vdW-DF2 was 1.0 decades off, too high in 10, and passes). The 43 full layers' densities were 27% off, which misses. On metals the outcome was right for 42 of 43 molecules that react on heating, and 18 of 27 that leave whole, which misses. Another 5 of its slowest cases hadn't ended. No rate was checked for a precursor of Mo, Ru or Hf, on a native oxide, or for any precursor on a layer. The Si₃N₄ slab isn't in its lowest form. The values here count from the slab as it was prepared, unless they say otherwise.", "definitions": "Energies are electronic ones, in eV, with no zero-point term. A binding energy, a top and a reaction energy count from the surface and the molecule apart, and are negative where they lie lower. A reaction's top is its highest saddle, or what stands in for one, and its products may lie higher still. Its barrier is that top above the whole molecule's bound state, as it's given. No barrier was searched between that state and the gas or a path's start, so the desorption barrier is taken as the binding's size. A reaction's values are those of the site where its path was followed, and its product may lie lower at another. A table of the fastest reaction's rates takes each method's own fastest at each temperature. But on a layer each reaction's way in from the gas was followed too, and gives the top where it's the harder step. A layer's loss counts from the intact layer, with any co-reactant apart. It's that of one of the better-held molecules, so a weaker one may go sooner, and the last ones later. A method that has no value for it is given r²SCAN+rVV10's in the fates. Those and the uptakes are a freshly dosed layer's, before any co-reactant. A star marks what is bound to the surface, and ·H a molecule or ligand that has taken up a hydrogen.", "rates": {"about": "Rates are by transition-state theory, from each named method's energies on r²SCAN+rVV10's structures, with a value for each temperature. The spread is the range of the methods' logarithms. rev-vdW-DF2 and optB88-vdW are close kin, so their agreement shows little. Gases are ideal, with their translation, rigid rotation, symmetry number and spin. Calculated vibrations are r²SCAN+rVV10's harmonic ones, of the whole molecule and of the surface's light atoms that it engages. A small imaginary one counts as real, and any under 50 cm⁻¹ is raised to that. Estimated vibrations come from a rule of ours, which turns a gas's rigid motions into soft vibrations and is fitted to calculated ones, so their prefactors are only typical ones. On 919 calculated states, most of them outside that fit, it misses the free energy's thermal part by 12% on average (about 13-fold in a rate at 280 °C), and by far more with bulky ligands, so it's shifted to match a like calculated state where there is one. For a bulky precursor that is bonded or reacting on an insulator's layer, that shift instead comes from fits of ours to how tightly its structure is held, made on about 4,000 calculated states. With each face left out in turn, they miss those states' thermal part by 5% on average (about threefold in a rate at 250 °C). They're less sure in the most crowded states, and at a top that is no saddle. On a conductor's layer the same fits are used, and are less sure, since they were made on insulators. They're corrected there by half of their mean miss on the clean face, for that precursor or else for others. Every site is taken to cover 0.2 nm², to match the calculated one, to ignore its neighbours and to trap each molecule that strikes it while it's empty. Desorption follows from that by detailed balance. “At once” marks a constant over kT/h, about 10¹³ s⁻¹, where this theory fails and no spread is given. A reaction's rate is how fast an unreacted site is converted for good, if that were its only reaction. A product can fall back until its by-product leaves, or until a further step uses it up, which is assumed to take a second. Only the time that a site spends unreacted is counted, so a rate can exceed that step's. A layer's group that leaves as a molecule counts as lost only once it's in the gas. An H atom that splits off an arriving molecule on a metal is assumed not to return. The rate includes the wait for a molecule, so it can't exceed the collisions, and methods that all reach that limit may still differ on the barrier. Tunnelling, other conformers and a weakly bound molecule's free gliding are left out, so the spread isn't the whole error. These are single steps on an ideal face, and not rates of growth.", "celsius": [150, 250, 350], "pressures_Pa": {"precursor": 10, "inhibitor": 100, "co-reactant": 100}}, "surfaces": {"W(110)": {"is": "bare W(110)", "work_function_eV": {"r²SCAN+rVV10": 4.99}}, "Si₃N₄": {"is": "amorphous Si₃N₄ with 4.3 NH₂ and 4.3 NH per nm²", "note": "This is one patch of 1.2 nm² of one glass, whose sites differ from each other and from other patches'. Its top has tetrahedra that share an edge, which may be unusually reactive.", "slab's_band_edges_from_the_vacuum_eV": {"r²SCAN+rVV10": {"highest_filled": -4.53, "lowest_empty": -0.76}, "HSE06-D3(BJ)": {"highest_filled": -5.15, "lowest_empty": -0.75}}}}, "precursor_on_the_clean_surfaces": {"W(110)": {"cell": "1.48 nm², 84 atoms before the gas, 3×3 k-points and 510 eV", "whole_molecule": {"held_by": "4 bonds between its N and the face's W and 4 bonds between its Mo and the face's W", "shortest_distances_Å": {"its N to the face's W": 1.96, "its Mo to the face's W": 2.66}, "its_most_stretched_bond": "Mo–N, by 19%", "bader_charge_of_the_bound_molecule_e": -1.73, "binding_energy_eV": {"r²SCAN+rVV10": -5.56, "rev-vdW-DF2": -4.83, "optB88-vdW": -4.79, "spread": "0.77 eV (14%)"}, "vibrations": "calculated", "desorption": {"log10_prefactor_per_second_at_250_C": 24.5, "log10_rate_constant_per_second": {"r²SCAN+rVV10": [-42.0, -29.3, -20.7], "rev-vdW-DF2": [-33.3, -22.2, -14.7], "optB88-vdW": [-32.8, -21.8, -14.4], "spread": [9.2, 7.5, 6.3]}}}, "fastest_reaction_by_r²SCAN+rVV10_at_250_C": {"equation": "Mo(NtBu)₂(NMe₂)₂ → C₁₂H₂₉MoN₄* + H*, by C–H scission", "doubts": ["Some of these results are doubtful; see the notes after them."], "sort": "scission of one of its C–H bonds", "lengths_at_its_top_Å": {"C–H, parting": 1.54}, "bader_charge_of_the_gas's_atoms_at_its_end_e": -2.61, "barrier_eV": {"r²SCAN+rVV10": 0.4, "rev-vdW-DF2": 0.39, "optB88-vdW": 0.47, "spread": "0.08 eV (20%)"}, "reaction_energy_eV": {"r²SCAN+rVV10": -6.6, "rev-vdW-DF2": -5.7, "optB88-vdW": -5.53, "spread": "1.07 eV (16%)"}, "vibrations": "calculated and estimated", "log10_prefactor_per_second_at_250_C": 13.1, "notes_on_the_results": {"doubts": ["Its reaction energy is that of a lower form of the product, to which no way was calculated."]}}, "log10_rate_of_the_fastest_reaction_per_site_per_second": {"r²SCAN+rVV10": [4.2, 4.1, 4.1], "rev-vdW-DF2": [4.2, 4.1, 4.1], "optB88-vdW": [4.2, 4.1, 4.1], "spread": [0.0, 0.0, 0.0]}, "other_reactions": [{"equation": "Mo(NtBu)₂(NMe₂)₂ → Mo(NtBu)₂(NMe₂)* + NMe₂*", "doubts": ["Some of these results are doubtful; see the notes after them."], "r²SCAN+rVV10": {"reaction_energy_eV": -6.08}, "notes_on_the_results": {"doubts": ["One of its bonds parts where no saddle was located, so its saddle is that of another stage.", "Its saddle is very loose, or another motion's."]}}, {"equation": "Mo(NtBu)₂(NMe₂)₂ → Mo(NtBu)(NMe₂)₂* + NtBu*", "doubts": ["Some of these results are doubtful; see the notes after them."], "r²SCAN+rVV10": {"reaction_energy_eV": -6.84}, "notes_on_the_results": {"doubts": ["One of its bonds parts where no saddle was located, so its saddle is that of another stage."]}}]}, "Si₃N₄": {"cell": "2.33 nm², 210 atoms before the gas, 1×1 k-points and 510 eV", "whole_molecule": {"held_by": "no bond or hydrogen bond, going by distances", "shortest_distances_Å": {"its Mo to the face's H": 3.03}, "bader_charge_of_the_bound_molecule_e": -0.01, "binding_energy_eV": {"r²SCAN+rVV10": -1.11, "rev-vdW-DF2": -0.93, "optB88-vdW": -1.3, "HSE06-D3(BJ)": -1.22, "ωB97M-V": -1.21, "spread": "0.37 eV (33%)"}, "vibrations": "calculated", "desorption": {"log10_prefactor_per_second_at_250_C": 19.0, "log10_rate_constant_per_second": {"r²SCAN+rVV10": [7.0, 9.3, 10.9], "rev-vdW-DF2": [9.2, 11.1, 12.3], "optB88-vdW": [4.8, 7.5, 9.3], "HSE06-D3(BJ)": [5.7, 8.3, 10.0], "ωB97M-V": [5.8, 8.4, 10.0], "spread": [4.4, 3.6, 3.0]}}}, "fastest_reaction_by_r²SCAN+rVV10_at_250_C": {"equation": "N–H* + Mo(NtBu)₂(NMe₂)₂ → N–Mo(NtBu)₂(NMe₂)* + HNMe₂", "sort": "exchange of its NMe₂ with the face's N–H", "lengths_at_its_top_Å": {"N–H, parting": 1.27, "H–N, forming": 1.35, "Mo–N, forming": 2.37}, "barrier_eV": {"r²SCAN+rVV10": 0.69, "rev-vdW-DF2": 0.7, "optB88-vdW": 0.73, "HSE06-D3(BJ)": 0.72, "ωB97M-V": 0.79, "spread": "0.10 eV (14%)"}, "reaction_energy_with_the_by_product_in_the_gas_eV": {"r²SCAN+rVV10": -0.75, "rev-vdW-DF2": -0.62, "optB88-vdW": -0.9, "HSE06-D3(BJ)": -1.0, "ωB97M-V": -0.89, "spread": "0.38 eV (51%)"}, "desorption_barrier_of_the_by_product_eV": "The products lie under 0.1 eV higher apart than where the path ended, which may be a strained state.", "vibrations": "calculated", "log10_prefactor_per_second_at_250_C": 10.0}, "log10_rate_of_the_fastest_reaction_per_site_per_second": {"r²SCAN+rVV10": [-0.4, -1.3, -1.9], "rev-vdW-DF2": [-2.8, -3.2, -3.5], "optB88-vdW": [1.2, 0.1, -0.8], "HSE06-D3(BJ)": [0.5, -0.6, -1.3], "ωB97M-V": [-0.4, -1.3, -1.9], "spread": [4.0, 3.3, 2.7]}, "other_reactions": [{"equation": "Mo(NtBu)₂(NMe₂)₂ → MoC₁₂H₃₀N₄*, with new covalent bonds, with further changes of bonds", "doubts": ["Some of these results are doubtful; see the notes after them."], "r²SCAN+rVV10": {"reaction_energy_eV": -1.83}, "notes_on_the_results": {"doubts": ["Bonds other than its own changed too, and the energies include that.", "Its reaction energy is that of a lower form of the product, to which no way was calculated."]}}, {"equation": "N–H* + Mo(NtBu)₂(NMe₂)₂ → N–Mo(NtBu)(NHtBu)(NMe₂)₂*", "r²SCAN+rVV10": {"reaction_energy_eV": -0.72}, "notes_on_the_results": {"doubts": ["At 250 °C its product mostly falls back.", "A path with a saddle 0.32 eV lower was passed over, for its poorer product or its other stages."]}}]}}, "inhibitor_on_the_clean_surfaces": {"W(110)": {"cell": "1.13 nm², 64 atoms before the gas, 3×3 k-points and 510 eV", "whole_molecule": {"held_by": "1 bond between its N and the face's W", "shortest_distances_Å": {"its N to the face's W": 2.41}, "its_most_stretched_bond": "Si–N, by 6%", "bader_charge_of_the_bound_molecule_e": -0.08, "binding_energy_eV": {"r²SCAN+rVV10": -1.38, "rev-vdW-DF2": -1.11, "optB88-vdW": -1.14, "spread": "0.27 eV (20%)"}, "vibrations": "calculated", "desorption": {"log10_prefactor_per_second_at_250_C": 19.1, "log10_rate_constant_per_second": {"r²SCAN+rVV10": [3.1, 6.2, 8.3], "rev-vdW-DF2": [6.4, 8.8, 10.5], "optB88-vdW": [6.1, 8.6, 10.2], "spread": [3.3, 2.6, 2.2]}}}, "fastest_reaction_by_r²SCAN+rVV10_at_250_C": {"equation": "SiMe₃(NMe₂) → C₅H₁₄NSi* + H*, by C–H scission", "doubts": ["Some of these results are doubtful; see the notes after them."], "sort": "scission of one of its C–H bonds", "lengths_at_its_top_Å": {"C–H, parting": 1.39}, "bader_charge_of_the_gas's_atoms_at_its_end_e": -1.13, "barrier_eV": {"r²SCAN+rVV10": 0.32, "rev-vdW-DF2": 0.34, "optB88-vdW": 0.43, "spread": "0.11 eV (34%)"}, "top_eV": {"r²SCAN+rVV10": -1.06, "rev-vdW-DF2": -0.76, "optB88-vdW": -0.7, "spread": "0.36 eV (34%)"}, "reaction_energy_eV": {"r²SCAN+rVV10": -2.61, "rev-vdW-DF2": -2.16, "optB88-vdW": -2.03, "spread": "0.58 eV (22%)"}, "vibrations": "calculated", "log10_prefactor_per_second_at_250_C": 12.1, "notes_on_the_results": {"doubts": ["Its reaction energy is that of a lower form of the product, to which no way was calculated."]}}, "log10_rate_of_the_fastest_reaction_per_site_per_second": {"r²SCAN+rVV10": [5.4, 5.3, 5.3], "rev-vdW-DF2": [5.4, 5.3, 4.8], "optB88-vdW": [5.4, 5.2, 4.4], "spread": [0.0, 0.1, 0.9]}, "other_reactions": [{"equation": "SiMe₃(NMe₂) → SiMe₃* + NMe₂*", "doubts": ["Some of these results are doubtful; see the notes after them."], "r²SCAN+rVV10": {"reaction_energy_eV": -2.57}, "notes_on_the_results": {"doubts": ["No path was found.", "On its path the molecule comes near its periodic image, so the values include that contact."]}}]}, "Si₃N₄": {"cell": "1.16 nm², 105 atoms before the gas, 1×1 k-points and 510 eV", "whole_molecule": {"held_by": "1 hydrogen bond between its N and the face's H", "shortest_distances_Å": {"its N to the face's H": 2.12}, "bader_charge_of_the_bound_molecule_e": 0.01, "binding_energy_eV": {"r²SCAN+rVV10": -0.71, "rev-vdW-DF2": -0.63, "optB88-vdW": -0.85, "HSE06-D3(BJ)": -0.76, "ωB97M-V": -0.79, "spread": "0.22 eV (31%)"}, "vibrations": "calculated", "desorption": {"log10_prefactor_per_second_at_250_C": 17.7, "log10_rate_constant_per_second": {"r²SCAN+rVV10": [10.6, 12.0, 12.9], "rev-vdW-DF2": [11.5, 12.8, "at once"], "optB88-vdW": [9.0, 10.7, 11.8], "HSE06-D3(BJ)": [10.0, 11.5, 12.5], "ωB97M-V": [9.7, 11.3, 12.3], "spread": [2.5, 2.1, null]}}}, "fastest_reaction_by_r²SCAN+rVV10_at_250_C": {"equation": "N–H* + SiMe₃(NMe₂) → N–SiMe₃* + HNMe₂", "sort": "exchange of its NMe₂ with the face's N–H", "lengths_at_its_top_Å": {"N–H, parting": 1.58, "H–N, forming": 1.1, "Si–N, forming": 2.41}, "barrier_eV": {"r²SCAN+rVV10": 1.38, "rev-vdW-DF2": 1.32, "optB88-vdW": 1.37, "HSE06-D3(BJ)": 1.37, "ωB97M-V": 1.45, "spread": "0.13 eV (9%)"}, "top_eV": {"r²SCAN+rVV10": 0.67, "rev-vdW-DF2": 0.69, "optB88-vdW": 0.52, "HSE06-D3(BJ)": 0.61, "ωB97M-V": 0.66, "spread": "0.17 eV (25%)"}, "reaction_energy_with_the_by_product_in_the_gas_eV": {"r²SCAN+rVV10": -0.42, "rev-vdW-DF2": -0.34, "optB88-vdW": -0.43, "HSE06-D3(BJ)": -0.54, "ωB97M-V": -0.44, "spread": "0.20 eV (48%)"}, "desorption_barrier_of_the_by_product_eV": {"r²SCAN+rVV10": 0.5, "rev-vdW-DF2": 0.45, "optB88-vdW": 0.59, "HSE06-D3(BJ)": 0.53, "ωB97M-V": 0.55, "spread": "0.14 eV (28%)"}, "vibrations": "calculated", "log10_prefactor_per_second_at_250_C": 11.4}, "log10_rate_of_the_fastest_reaction_per_site_per_second": {"r²SCAN+rVV10": [-9.9, -8.2, -7.1], "rev-vdW-DF2": [-10.1, -8.4, -7.2], "optB88-vdW": [-8.0, -6.8, -5.9], "HSE06-D3(BJ)": [-9.2, -7.7, -6.6], "ωB97M-V": [-9.8, -8.1, -7.0], "spread": [2.1, 1.6, 1.3]}}}, "inhibitor_layers": {"W(110)": {"form": "a layer of SiC₅H₁₄N from SiMe₃(NMe₂), held by C–W and N–W bonds (SiMe₃(NMe₂) → SiC₅H₁₄N* + ½ H₂)", "molecules_in_the_cell": 3, "molecules_per_nm2": 2.0, "height_Å": 5.4, "bonds_to_the_face": {"Si–W": {"for_each_molecule": 0.3, "mean_Å": 3.18}, "C–W": {"for_each_molecule": 2.3, "mean_Å": 2.36}, "N–W": {"for_each_molecule": 1.0, "mean_Å": 2.4}}, "share_of_the_face_hidden_from_above": 0.84, "widest_opening_from_above_Å": 1.4, "widest_opening_with_one_missing_Å": 7.0, "energy_of_adding_the_first_eV": {"r²SCAN+rVV10": -1.63, "rev-vdW-DF2": -1.39, "optB88-vdW": -1.34, "spread": "0.29 eV (18%)"}, "loss_by_heat": {"equation": "C₅H₁₄NSi* → CH₂* + C₄H₁₂NSi*", "doubts": ["Only the scission of one of each molecule's Si–C bonds was searched. Its other bonds may part far sooner.", "Some of these results are doubtful; see the notes after them."], "top_eV": {"r²SCAN+rVV10": 0.15, "rev-vdW-DF2": 0.16, "optB88-vdW": 0.23, "spread": "0.08 eV (53%)"}, "reaction_energy_eV": {"r²SCAN+rVV10": -0.3, "rev-vdW-DF2": -0.24, "optB88-vdW": -0.12, "spread": "0.18 eV (60%)"}, "vibrations": "calculated and estimated", "log10_rate_of_crossing_its_top_per_molecule_per_second": {"r²SCAN+rVV10": [10.7, 11.0, 11.3], "rev-vdW-DF2": [10.5, 10.9, 11.1], "optB88-vdW": [9.7, 10.2, 10.6], "spread": [1.0, 0.8, 0.7]}, "notes_on_the_results": {"doubts": ["By r²SCAN+rVV10 at 250 °C its product mostly falls back, so its rate of crossing is an upper limit on its decomposing by this path.", "In C₅H₁₄NSi* → CH₂* + C₄H₁₂NSi* nothing was followed to the gas. Its products lie where the path ended, which may be far above their lowest places. So the molecule may decompose nearly as fast as it crosses that top."]}}, "loss_by_H₂": {"equation": "C₅H₁₄NSi* + H₂ → SiMe₃(NMe₂) + H*", "doubts": ["Some of these results are doubtful; see the notes after them."], "top_eV": {"r²SCAN+rVV10": 0.24, "rev-vdW-DF2": 0.26, "optB88-vdW": 0.22, "spread": "0.04 eV (17%)"}, "reaction_energy_with_the_by_product_in_the_gas_eV": {"r²SCAN+rVV10": 0.5, "rev-vdW-DF2": 0.46, "optB88-vdW": 0.57, "spread": "0.11 eV (22%)"}, "vibrations": "calculated", "log10_rate_per_molecule_per_second": {"r²SCAN+rVV10": [-5.7, -1.5, 0.9], "rev-vdW-DF2": [-3.8, -0.5, 1.5], "optB88-vdW": [-4.0, -0.6, 1.6], "spread": [1.9, 1.0, 0.7]}, "notes_on_the_results": {"doubts": ["Its path passes through a minimum at -1.58 eV in r²SCAN+rVV10, and its rate includes the wait there, with another state's vibrations standing in for that minimum's.", "Its saddle is very loose, or another motion's.", "The layer is crowded, in that its weakest molecule gains 0.3 eV less than a lone one in r²SCAN+rVV10. Any one molecule's loss can relieve that, so a fast loss may only thin the layer."]}}}, "Si₃N₄": {"no_layer": "No layer was built, since by r²SCAN+rVV10 the whole molecule leaves within a second even at 100 °C, and no reaction that was found would leave a lasting product within an hour at 1 kPa and up to 400 °C."}}, "precursor_on_a_full_layer": {"W(110)": {"note": "These take the layer as given, though r²SCAN+rVV10 doesn't show it to stay at 150 or 250 or 350 °C.", "cell": "1.48 nm², with 147 atoms in the slab and its layer, 2×2 k-points and a cutoff of 510 eV", "not_searched": ["The clean face's reaction Mo(NtBu)₂(NMe₂)₂ → C₁₂H₂₉MoN₄* + H*, by C–H scission wasn't searched here."], "whole_molecule": {"held_by": "no bond or hydrogen bond, going by distances", "shortest_distances_Å": {"its H to an inhibitor's H": 2.14}, "height_of_its_Mo_above_the_undisturbed_layer's_highest_heavy_atom_Å": 3.2, "bader_charge_of_the_bound_molecule_e": 0.0, "binding_energy_eV": {"r²SCAN+rVV10": -0.7, "rev-vdW-DF2": -0.6, "optB88-vdW": -0.96, "spread": "0.36 eV (51%)"}, "vibrations": "estimated", "desorption": {"log10_rate_constant_per_second": {"r²SCAN+rVV10": [12.7, "at once", "at once"], "rev-vdW-DF2": ["at once", "at once", "at once"], "optB88-vdW": [9.7, 11.6, 12.9]}}}, "fastest_reaction_by_r²SCAN+rVV10_at_250_C": {"equation": "[C₅H₁₄NSi]* + Mo(NtBu)₂(NMe₂)₂ → NMe₂* + [C₅H₁₄NSi]Mo(NtBu)₂(NMe₂)*, where the inhibitor's group is in square brackets", "sort": "an attack at the N that anchors the inhibitor, with a ligand going to the face's W", "lengths_at_its_top_Å": {"Mo–N, parting": 2.71, "Mo–N, forming": 4.07}, "barrier_eV": {"rev-vdW-DF2": 2.34, "optB88-vdW": 2.26}, "top_eV": {"rev-vdW-DF2": 1.74, "optB88-vdW": 1.31}, "reaction_energy_eV": {"r²SCAN+rVV10": 0.08, "rev-vdW-DF2": 0.24, "optB88-vdW": -0.19, "spread": "0.43 eV"}, "vibrations": "estimated", "log10_prefactor_per_second_at_250_C": 10.7}, "log10_rate_of_the_fastest_reaction_per_site_per_second": {"rev-vdW-DF2": [-25.5, -21.7, -19.0], "optB88-vdW": [-20.4, -17.5, -15.5]}, "other_reactions": [{"equation": "Mo(NtBu)₂(NMe₂)₂ → Mo(NtBu)₂(NMe₂)* + NMe₂*", "doubts": ["Some of these results are doubtful; see the notes after them."], "r²SCAN+rVV10": {"top_eV": 1.94, "reaction_energy_eV": 0.18}, "notes_on_the_results": {"doubts": ["Its saddle wasn't followed down to the reactants and the products.", "Its product has a MoC₁₀H₂₄N₃ with no bond to the face or the layer. Whether that would stay wasn't calculated.", "The search moved inhibitors by up to 2.6 Å across the face, and the energies include that. No barrier to those moves was calculated, so the layer may block more than this shows."]}}]}}, "precursor_on_a_layer_with_one_molecule_missing": {"W(110)": {"note": "These take the layer as given, though r²SCAN+rVV10 doesn't show it to stay at 150 or 250 or 350 °C.", "cell": "1.48 nm², with 126 atoms in the slab and its layer, 2×2 k-points and a cutoff of 510 eV", "doubts": ["Some of these results are doubtful; see the notes after them."], "not_searched": ["No further reaction was searched, since in the learned potential the precursor reacts freely with the face itself."], "whole_molecule": {"held_by": "bonding of its N to the face's W and bonding of its Mo to the face's W", "shortest_distances_Å": {"its N to the face's W": 2.03, "its Mo to the face's W": 2.74}, "height_of_its_Mo_above_the_undisturbed_layer's_highest_heavy_atom_Å": -2.5, "bader_charge_of_the_bound_molecule_e": -1.14, "binding_energy_eV": {"r²SCAN+rVV10": -3.34, "rev-vdW-DF2": -2.78, "optB88-vdW": -3.05, "spread": "0.56 eV (17%)"}, "vibrations": "estimated", "desorption": {"log10_prefactor_per_second_at_250_C": 25.8, "log10_rate_constant_per_second": {"r²SCAN+rVV10": [-13.7, -6.1, -1.0], "rev-vdW-DF2": [-7.0, -0.7, 3.6], "optB88-vdW": [-10.3, -3.4, 1.3], "spread": [6.7, 5.4, 4.6]}}}, "fastest_reaction_by_r²SCAN+rVV10_at_250_C": {"equation": "Mo(NtBu)₂(NMe₂)₂ → Mo(NtBu)₂(NMe₂)* + NMe₂*", "doubts": ["Some of these results are doubtful; see the notes after them."], "sort": "scission of its Mo–NMe₂ bond", "lengths_at_its_top_Å": {"Mo–N, parting": 2.83}, "barrier_eV": {"r²SCAN+rVV10": 0.25, "rev-vdW-DF2": 0.32, "optB88-vdW": 0.33, "spread": "0.08 eV (32%)"}, "top_eV": {"r²SCAN+rVV10": -3.09, "rev-vdW-DF2": -2.46, "optB88-vdW": -2.72, "spread": "0.63 eV (20%)"}, "reaction_energy_eV": {"r²SCAN+rVV10": -3.63, "rev-vdW-DF2": -2.92, "optB88-vdW": -3.14, "spread": "0.71 eV (20%)"}, "vibrations": "estimated", "log10_prefactor_per_second_at_250_C": 13.5, "notes_on_the_results": {"doubts": ["By r²SCAN+rVV10 at 250 °C its product mostly falls back, so its rate rests on the assumed further step, and would be higher if that is quicker, as when its parts move apart on the metal or one of them desorbs.", "Its saddle wasn't followed down to the reactants and the products.", "The search moved inhibitors by up to 1.7 Å across the face, and the energies include that. No barrier to those moves was calculated, so the layer may block more than this shows."]}}, "log10_rate_of_the_fastest_reaction_per_site_per_second": {"r²SCAN+rVV10": [4.0, 3.6, 3.2], "rev-vdW-DF2": [2.7, 2.3, 1.9], "optB88-vdW": [2.1, 1.8, 1.6], "spread": [1.9, 1.8, 1.6]}, "notes_on_the_results": {"doubts": ["The search moved inhibitors by up to 1.5 Å across the face, and the energies include that. No barrier to those moves was calculated, so the layer may block more than this shows."]}}}, "comparison": {"about": "These are calculated steps on ideal slabs, and no forecast of whether or where a film grows, even where the methods agree. A rule that we built on such steps called 22 of 50 published cases of selective deposition rightly (44%), where always saying “no selectivity” gets 25. What follows comes from the same states as the rates above. The precursor's uptake is how often an empty site gains it for at least a second. Where the bound molecule stays that long, every collision is assumed to count, less any that a calculated saddle before that state turns back. Otherwise it's the collisions times the chance of its likeliest reaction that leaves its central atom there. It has a range where a product can fall back or carry that atom off, or where the whole molecule, if it ignored its neighbours, would fill most sites but leaves within a second, as the further step that uses that state up takes a second or no time. Where r²SCAN+rVV10 has a by-product leave within that second, its calculated exit is the further step, and gives no range. By our own criterion the inhibitor stays where a lone molecule takes the layer's form within 100 s at 100 Pa, and then can't return to the gas within a second. A form that loses an H to a metal, or an acidic one to a bare metallic nitride's N or a metal's adsorbed O (whose hop to the metal is assumed), stays instead unless it's over 0.2 eV uphill in free energy, with that H adsorbed or gone as H₂ at 0.1 Pa, and always where we lack the H's energy. The layer is then taken to be complete, unless heat removes one of its molecules, or takes one over the top of a scission on a metal (other than a β hydrogen's), within a second, which may only thin it, and the precursor then has no rate. Nor has it where a form that wouldn't last crosses such a top, or loses one of two fragments other than H, sooner than it returns to the gas. Otherwise, where no form stays the surface is taken to be clean, though a few molecules may still break there, and where only another form does, whose layer wasn't calculated, the precursor has no rate. A layer is full by our own cut-off on what a further molecule gains, and a missing molecule's site is as it was before the inhibitor came. Further bonds, cross-links and reactions of a molecule's leftover ligands are left out, and only a few sorts of loss were searched. A form that has given off a by-product is assumed not to return, though on a hydroxylated oxide it might, by taking a neighbouring OH's proton.", "the_inhibitor's_fate": {"W(110)": {"note": "These leave out a possible way of decomposing, which wasn't searched.", "r²SCAN+rVV10": ["thins or decomposes", "thins or decomposes", "thins or decomposes"], "rev-vdW-DF2": ["thins or decomposes", "thins or decomposes", "thins or decomposes"], "optB88-vdW": ["thins or decomposes", "thins or decomposes", "thins or decomposes"]}, "Si₃N₄": {"r²SCAN+rVV10": ["reacts too slowly to stay", "reacts too slowly to stay", "reacts too slowly to stay"], "rev-vdW-DF2": ["reacts too slowly to stay", "reacts too slowly to stay", "reacts too slowly to stay"], "optB88-vdW": ["reacts too slowly to stay", "reacts too slowly to stay", "reacts too slowly to stay"], "HSE06-D3(BJ)": ["reacts too slowly to stay", "reacts too slowly to stay", "reacts too slowly to stay"], "ωB97M-V": ["reacts too slowly to stay", "reacts too slowly to stay", "reacts too slowly to stay"]}}, "log10_of_the_precursor's_uptake_on_W(110)_over_that_on_Si₃N₄": {"without the inhibitor": {"r²SCAN+rVV10": [4.6, 5.5, 6.0], "rev-vdW-DF2": [6.9, 7.3, 7.6], "optB88-vdW": [2.8, 4.0, 4.8], "spread": [4.1, 3.3, 2.8]}}, "at_250_C": {"the inhibitor": "By r²SCAN+rVV10, on W(110) the inhibitor thins or decomposes, and on Si₃N₄ it reacts too slowly to stay. On W(110) heat breaks up a better-held molecule of the layer in very roughly 10^-11 s (C₅H₁₄NSi* → CH₂* + C₄H₁₂NSi*, -0.3 eV), though its fragments may rejoin. What that leaves can differ from the calculated gap. On W(110) H₂ removes a better-held molecule of the layer in very roughly 10^2 s (C₅H₁₄NSi* + H₂ → SiMe₃(NMe₂) + H*, +0.5 eV), which may only thin it, as it's crowded. What that leaves can differ from the calculated gap.", "without the inhibitor": "By r²SCAN+rVV10, on W(110) the precursor binds by 5.6 eV and stays, and is assumed to be taken up at every collision, which is an upper limit, as any barrier on its way in is left out. On Si₃N₄ the precursor is taken up by reacting (N–H* + Mo(NtBu)₂(NMe₂)₂ → N–Mo(NtBu)₂(NMe₂)* + HNMe₂), at about 10^-1 s⁻¹. Its calculated uptake is at least tenfold faster on W(110) by all 3 methods. It's over 1 s⁻¹ on both by optB88-vdW."}}, "run_times": {"about": "Measured hours of all the calculations that this pair draws on, most of which other records share. A card is a GPU.", "programs": ["dft", "dft", "PET-MAD-S 1.6.0", "dft-python", "simple-dftd3 1.7"], "r²SCAN+rVV10": {"core_hours": 2772.12}, "rev-vdW-DF2": {"core_hours": 216.72}, "optB88-vdW": {"core_hours": 195.32}, "HSE06-D3(BJ)": {"core_hours": 2.07, "card_hours": 0.1}, "ωB97M-V": {"core_hours": 0.24, "card_hours": 0.33}, "searches, and other runs": {"core_hours": 597.96, "card_hours": 0.24}}}